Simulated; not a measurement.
{"formula": "CaWF5", "space_group": "P2_1/c", "property": "refractive index and optical absorption", "method": {"name": "r²SCAN+U by independent particles, moved to HSE06's gap, without excitons, local fields, phonons or spin–orbit coupling", "program": "dft", "known_error": "We have no test on magnets, and in our tests on 54 other crystals with direct gaps over 1.2 eV, it missed the refractive index measured below the gap by 3% on average."}, "notes": ["In a magnet one shift for all transitions is crude, and those within an ion's own shell, which colour many such crystals, are missing. If p, d or f levels of W form a band edge, spin–orbit coupling mixes them, which can brighten a weak or forbidden transition, though not one that parity forbids, and can shrink the spread between polarisations.", "Spin–orbit coupling, which is left out, may change the gap and this spectrum.", "The onsets share the error of HSE06's gap. In our one test on a magnet of a 4d or 5d metal HSE06's gap was about 2 eV wider than the measured one, and in 44 magnetic insulators of 3d metals it missed by 0.7 eV on average.", "The remaining notes are on the crystal's structure and ground state.", "The gap in r²SCAN+U may be too narrow, but a U on Mo or W can also open a gap in a crystal that is really a metal.", "The magnetic orders were compared without spin–orbit coupling, which is strong on W, and can change which is lowest.", "r²SCAN+U can choose the wrong magnetic order, or give one to a crystal that really has none."], "caution": "The crystal's structure or ground state is in some doubt; see the notes after the results.", "structure": {"cell": {"a": 5.498, "b": 10.861, "c": 7.68, "beta": 109.31}, "sites": [["Ca", "4e", 0.0307, 0.0161, 0.2543], ["W", "4e", 0.3903, 0.246, 0.6014], ["F", "4e", 0.0935, 0.1151, 0.5524], ["F", "4e", 0.1433, 0.1048, 0.0017], ["F", "4e", 0.3061, 0.6374, 0.3529], ["F", "4e", 0.3696, 0.1734, 0.3446], ["F", "4e", 0.3743, 0.6, 0.8001]], "relaxed_in": "r²SCAN+U (U = 3 eV on W)", "starting_structure": "a calculated one from the Materials Project"}, "values": {"refractive_index_at_long_wavelengths": 1.53, "electronic_permittivity": 2.34, "refractive_index_at_589_nm": 1.54, "birefringence_at_long_wavelengths": 0.005, "birefringence_at_589_nm": 0.004, "abbe_number": 57, "onset_of_direct_absorption_at_1_per_μm_eV": 4.89, "onset_above_band_gap_eV": 1.79, "onset_of_direct_absorption_at_10_per_μm_eV": 8.09, "direct_absorption_at_589_nm_per_μm": 0, "efficiency_of_an_ideal_solar_cell_0.5_μm_thick_by_direct_absorption_percent": 0.1}, "ground_state": {"method": "r²SCAN+U", "program": "dft", "energy_above_hull_meV_per_atom": 56, "magnetic_order": "ferromagnetic", "kind_of_order_is_decided_in_this_method": false}, "notes_on_the_results": {"notes": ["Every transition is moved down by 0.07 eV, which makes the least direct gap 3.24 eV, as in HSE06. The band gap in HSE06 is 3.10 eV, and without a phonon or the flip of a spin nothing is absorbed between the two.", "The transition across r²SCAN+U's least direct gap, at Γ, is forbidden or nearly so: its Kane energy 2|p|²/m is under 0.01 eV. No transition at that point up to 3.0 eV higher has a mean Kane energy of 1 eV.", "Direct absorption that is under 1 per μm, but can still matter in a thick piece, begins at the least direct gap of 3.24 eV.", "Some polarisation reaches 1 per μm at 4.63 eV, and at 5.60 eV all of them do, a spread of 0.98 eV. The first polarisation lies at 5° from c and the last along b, 90° apart. In between, the strongest absorption falls back to 1.5 per μm, at 5.28 eV.", "Up to 10 eV, the mean ε₂, smoothed by 0.1 eV, has a peak of 0.43 at 6.4 eV.", "Sunlight (AM1.5G) offers 1.3 mA/cm² above the band gap of 3.10 eV, of which a film 500 nm thick on a mirror, with no reflection at its front, absorbs 0.0 by direct transitions. With only the radiative loss of a perfect absorber with that gap, a film's efficiency would be 0.1%.", "The remaining notes are on the crystal's structure and ground state.", "Another structure of this formula, one from the Materials Project in space group C2/c, lies 7 meV per atom below the crystal.", "The lowest calculated mixture of competing phases rests on the fitted energy of W, with which that metal's compounds are usually off by 0.1 eV for each of its atoms, and seldom by over 0.3. Alloys and other metal-rich compounds of W are left out in r²SCAN+U, and one of them might lower the mixture.", "The magnetic order is undecided, since the lowest states are too close to rank with confidence.", "The gap depends on the order: in r²SCAN+U and on the same k-points, another state, with opposed spins and no net moment, has a gap that is 0.15 eV wider."]}, "run_times": {"this_property": ["HSE06 single point with band energies (28 atoms, 12 k-points, bands at 8 k-points, spin-polarised): 80 s on 16 vCPUs (Intel Xeon).", "PBEsol+U single point (28 atoms, 6 k-points, spin-polarised): 17 s on 4 vCPUs (Intel Xeon).", "HSE06 single point (28 atoms, 12 k-points, spin-polarised): 18 s on 16 vCPUs (AMD EPYC).", "r²SCAN+U single point with independent-particle optics (28 atoms, 96 k-points, 48-point k-mesh for the optics, 254 bands, k·p interpolation between the k-points, spin-polarised): 62 s on 16 vCPUs (AMD EPYC).", "r²SCAN+U single point with independent-particle optics (28 atoms, 96 k-points, 1 k-point for the optics, 86 empty bands, spin-polarised): 38 s on 16 vCPUs (AMD EPYC).", "Together these used 54 vCPU-minutes."]}}